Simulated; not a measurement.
{"formula": "PaPt6In", "space_group": "P4/mmm", "property": "relaxed structure and formation energy", "method": {"name": "r²SCAN", "program": "dft", "known_error": "On compounds of Pa to Cm in our tests, with or without rVV10, it missed over 50 measured formation enthalpies by 0.07 to 0.08 eV per atom and 147 volumes by 2.2% on average. Its competing phases and elements may have used any of our builds. Put on one zero, their energies agreed within 0.13 meV per atom in nine of ten, but about one magnetic run in fifty ended in another state."}, "notes": ["A learned potential took the relaxation's first steps, and DFT finished it. No distortion of lower symmetry was looked for, except any that an order of spins or orbitals brings, so the crystal may be unstable against one.", "The values with spin–orbit coupling rest on a further run, with no atom moved. All the others leave it out. With Pa to Cm we haven't tested the coupling's effect on the formation energy against measurement, and it can differ much between functionals and between programs.", "The hull is built from a list of measured and predicted phases of these elements, in the same method. Most of those were relaxed by a learned potential and then loosely by DFT, which in a few left the potential's cell as it was.", "In our tests the cohesive energies of 22 transition metals missed by 0.4 eV per atom on average, and a compound carries its elements' errors in proportion.", "In our tests the cohesive energies of Th to Cm missed by up to 1 eV per atom.", "The states at the Fermi level are averaged over about 0.1 eV.", "A label such as Pt1 counts that element's sites, in the structure's order.", "Our list of phases has no other structure of this formula, so none was compared.", "Few compounds of Pa have been made, so a missing competing phase is likelier than usual.", "Protactinium has no stable isotope, so this crystal is radioactive."], "values": {"formation_energy_eV_per_atom": -0.814, "energy_above_hull_meV_per_atom": 0, "cohesive_energy_eV_per_atom": 6.17, "band_gap_eV": 0.0, "states_at_fermi_level_per_eV_per_atom": 0.05, "unenhanced_sommerfeld_coefficient_mJ_per_K2_per_mol_of_atoms": 0.12, "density_g_per_cm3": 18.45, "volume_Å3_per_atom": 17.06, "magnetic_order": "none", "formation_energy_with_spin_orbit_eV_per_atom": -0.795, "band_gap_with_spin_orbit_eV": 0.0, "states_at_fermi_level_with_spin_orbit_per_eV_per_atom": 0.05, "dimensions_of_bonding": 3, "is_polar": false, "nearest_neighbours_Å": {"Pa–Pt": 2.88, "Pt–Pt": 2.88, "Pt–In": 2.89}, "neighbours": {"Pa": "12 Pt (8 at 2.88 and 4 at 2.90 Å) [cuboctahedron]", "Pt1": "8 Pt at 2.88 Å and 4 Pa at 2.90 Å [cuboctahedron]", "Pt2": "8 Pt at 2.89 Å and 4 In at 2.90 Å [cuboctahedron]", "Pt3": "2 Pa at 2.88 Å, 8 Pt (2 at 2.88, 2 at 2.89 and 4 at 2.90 Å) and 2 In at 2.89 Å [cuboctahedron]", "In": "12 Pt (8 at 2.89 and 4 at 2.90 Å) [cuboctahedron]"}, "lowest_mixture_of_other_formulas": [{"formula": "PaPt9In2", "space_group": "P4/mmm", "share_of_atoms": 0.75, "formation_energy_eV_per_atom": -0.692, "structure_is_by_analogy": true}, {"formula": "PaPt3", "space_group": "P6_3/mmc", "share_of_atoms": 0.25, "formation_energy_eV_per_atom": -1.091, "structure_is_from": "the Materials Project"}], "energy_above_that_mixture_meV_per_atom": -22}, "structure": {"cell": {"a": 4.099, "c": 8.123}, "sites": [["Pa", "1a", 0, 0, 0], ["Pt", "1c", 0.5, 0.5, 0], ["Pt", "1d", 0.5, 0.5, 0.5], ["Pt", "4i", 0, 0.5, 0.249], ["In", "1b", 0, 0, 0.5]], "relaxed_in": "r²SCAN", "before_relaxation": {"source": "a calculated one from the Alexandria database", "space_group": "P4/mmm", "cell": {"a": 4.125, "c": 8.186}, "sites": [["Pa", "1a", 0, 0, 0], ["Pt", "1c", 0.5, 0.5, 0], ["Pt", "1d", 0.5, 0.5, 0.5], ["Pt", "4i", 0, 0.5, 0.2481], ["In", "1b", 0, 0, 0.5]]}}, "notes_on_the_results": {"notes": ["The formation energy is relative to tetragonal Pa, fcc Pt and tetragonal In.", "The relaxed crystal is itself among the listed phases, one from Alexandria.", "No lower state came from starting with parallel spins.", "Its electrons could fill whole bands, but these overlap the next by at least 0.70 eV. DFT can miss strong correlation in the 5f bands of protactinium, so the real states at the Fermi level may be quite different."]}, "run_times": {"relaxation_and_ground_state": ["The learned potential PET-MAD, first guess at the structure, which DFT may not use (8 atoms): 20 s on 4 vCPUs (Intel Xeon).", "r²SCAN single point, 5 runs (8 atoms): from 11 s (216 k-points, light settings) to 24 s (216 k-points, spin-polarised, light settings) on 4 vCPUs (Intel Xeon), summing to 92 s.", "r²SCAN relaxation (8 atoms, 294 k-points, 4 steps): 26 s on 4 vCPUs (Intel Xeon).", "r²SCAN single point with band energies (8 atoms, 384 k-points, bands at 160 k-points): 33 s on 4 vCPUs (Intel Xeon).", "r²SCAN single point with density of states (8 atoms, 128 k-points, 1,024-point k-mesh for the density of states): 25 s on 4 vCPUs (Intel Xeon).", "r²SCAN+SOC single point with density of states (8 atoms, 128 k-points, 1,024-point k-mesh for the density of states): 21 s on 16 vCPUs (Intel Xeon).", "Together these used 19 vCPU-minutes."]}}